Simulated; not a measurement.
{"formula": "Ca3Mg4Pt4", "space_group": "Immm", "property": "electric field gradients and quadrupole couplings", "method": {"name": "r²SCAN", "program": "dft", "known_error": "These runs use's own PAW data, which differ from the ground state's."}, "notes": ["The gradients are for atoms at rest. Vzz is the tensor's principal value of largest size. A coupling is the size of eQVzz/h, for the isotope's tabulated quadrupole moment Q (Stone, IAEA, INDC(NDS)-0833, 2021). A site's number counts its element's sites in the structure's order.", "Spin–orbit coupling is left out, which can move the gradients at and beside Pt. In our tests it moved some heavy elements' by next to nothing, and Bi's in Bi₂Se₃ by over half."], "caution": "Some of these results are doubtful; see the notes after them.", "values": {"sites": {"Ca1": {"Vzz_1e21_V_per_m2": -0.27, "asymmetry": 0.31, "isotope": "43Ca", "quadrupole_coupling_size_MHz": 0.27, "highest_NQR_line_MHz": 0.057}, "Ca2": {"Vzz_1e21_V_per_m2": 3.18, "asymmetry": 0.77, "isotope": "43Ca", "quadrupole_coupling_size_MHz": 3.14, "highest_NQR_line_MHz": 0.63}, "Mg": {"Vzz_1e21_V_per_m2": -0.63, "asymmetry": 0.26, "isotope": "25Mg", "quadrupole_coupling_size_MHz": 3.01, "highest_NQR_line_MHz": 0.893}, "Pt1": {"Vzz_1e21_V_per_m2": -18.0, "asymmetry": 0.7, "Vzz_axis": "along b (towards a neighbouring Pt)"}, "Pt2": {"Vzz_1e21_V_per_m2": 8.91, "asymmetry": 0.85, "Vzz_axis": "along c"}}}, "structure": {"cell": {"a": 4.213, "b": 7.729, "c": 14.264}, "sites": [["Ca", "2a", 0, 0, 0], ["Ca", "4j", 0.5, 0, 0.383], ["Mg", "8l", 0, 0.3055, 0.3269], ["Pt", "4h", 0, 0.178, 0.5], ["Pt", "4i", 0, 0, 0.2257]], "relaxed_in": "r²SCAN", "starting_structure": "a calculated one from the Alexandria database"}, "ground_state": {"method": "r²SCAN", "program": "dft", "energy_above_hull_meV_per_atom": 45, "magnetic_order": "none"}, "notes_on_the_results": {"notes": ["At Pt2, a coarser mesh of k-points changes the gradient by 7%.", "By Löwdin's projections in the DFT code, Pt1's d orbitals hold 9.35 electrons, and dxy + dx²−y² − (dxz + dyz)/2 − dz² is +0.04, with z along the axis of Vzz; Pt2's d orbitals hold 9.47 electrons, and dxy + dx²−y² − (dxz + dyz)/2 − dz² is −0.01, with z along the axis of Vzz. These counts move charge from anions to cations, so they compare only between sites with like neighbours, and to about 0.03 electron. A positive imbalance makes Vzz more positive, but uneven p orbitals, which aren't counted, often outweigh it.", "The gradient at Pt1 and Pt2 is what is left of large parts that cancel.", "At Ca1, Ca2 and Mg, a coarser mesh of k-points may change the gradient by up to a quarter, or by 0.04 × 10²¹ V/m² where it is small.", "We haven't compared a gradient at Pt1 and Pt2 with measurement, so the known error doesn't cover it.", "Where the asymmetry is near 1, Vzz's sign and axis say little."]}, "run_times": {"this_property": ["r²SCAN single point with electric field gradients (11 atoms, 960 k-points): 2.1 min on 4 vCPUs (Intel Xeon).", "r²SCAN single point with electric field gradients on a coarser k-mesh as a check (11 atoms, 432 k-points): 58 s on 4 vCPUs (Intel Xeon).", "r²SCAN single point (11 atoms, 432 k-points): 13 s on 16 vCPUs (AMD EPYC).", "Together these used 16 vCPU-minutes."]}}